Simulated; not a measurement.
{"formula": "VCr5Ir6", "space_group": "Immm", "property": "electric field gradients and quadrupole couplings", "method": {"name": "r²SCAN", "program": "dft", "known_error": "These runs use the DFT code's usual PAW data, as the ground state did."}, "notes": ["The gradients are for atoms at rest. Vzz is the tensor's principal value of largest size. A coupling is the size of eQVzz/h, for the isotope's tabulated quadrupole moment Q (Stone, IAEA, INDC(NDS)-0833, 2021). A site's number counts its element's sites in the structure's order.", "Spin–orbit coupling is left out, which can move the gradients at and beside Ir. In our tests it moved some heavy elements' by next to nothing, and Bi's in Bi₂Se₃ by over half.", "The gradients are those of the magnetic state, whose order, uneven filling of the orbitals or slight distortion can give a site a gradient or an asymmetry that the structure's symmetry forbids. Where it makes a site's atoms differ, the largest is given. An NQR line leaves out the hyperfine field of that order, which would split it.", "The remaining notes are on the crystal's structure and ground state.", "r²SCAN puts the magnetic metals Cr, Fe and Co too low in energy beside many of their compounds, so one that has been made can seem unstable, most of all where that element is among its competing phases.", "r²SCAN can give a metal moments that are too large, or that the real one lacks, and can choose the wrong order.", "r²SCAN's large moments on Cr made several metals' volumes over 5% too large in our tests."], "caution": "Some of these results are doubtful; see the notes after them.", "structure": {"cell": {"a": 3.875, "b": 7.276, "c": 11.607}, "sites": [["V", "2a", 0, 0, 0], ["Cr", "2d", 0.5, 0, 0.5], ["Cr", "4i", 0, 0, 0.3386], ["Cr", "4j", 0.5, 0, 0.1761], ["Ir", "4h", 0, 0.2639, 0.5], ["Ir", "8l", 0, 0.2426, 0.1662]], "relaxed_in": "r²SCAN", "starting_structure": "a calculated one from the Alexandria database"}, "values": {"sites": {"V": {"Vzz_1e21_V_per_m2": -1.39, "asymmetry": 0.47, "isotope": "51V", "quadrupole_coupling_size_MHz": 1.75, "highest_NQR_line_MHz": 0.367}, "Cr1": {"Vzz_1e21_V_per_m2": -1.04, "asymmetry": 0.95, "isotope": "53Cr", "quadrupole_coupling_size_MHz": 3.78, "highest_NQR_line_MHz": 2.16}, "Cr2": {"Vzz_1e21_V_per_m2": 0.79, "asymmetry": 0.93, "isotope": "53Cr", "quadrupole_coupling_size_MHz": 2.87, "highest_NQR_line_MHz": 1.63}, "Cr3": {"Vzz_1e21_V_per_m2": 0.85, "asymmetry": 0.56, "isotope": "53Cr", "quadrupole_coupling_size_MHz": 3.07, "highest_NQR_line_MHz": 1.61}, "Ir1": {"Vzz_1e21_V_per_m2": 11.6, "asymmetry": 0.15, "Vzz_axis": "along b", "isotope": "191Ir", "quadrupole_coupling_size_MHz": 229, "highest_NQR_line_MHz": 115}, "Ir2": {"Vzz_1e21_V_per_m2": 9.72, "asymmetry": 0.06, "Vzz_axis": "at 39° to its shortest bond (to Cr)", "isotope": "191Ir", "quadrupole_coupling_size_MHz": 192, "highest_NQR_line_MHz": 96.0}}}, "ground_state": {"method": "r²SCAN", "program": "dft", "energy_above_hull_meV_per_atom": 2, "magnetic_order": "antiferromagnetic"}, "notes_on_the_results": {"notes": ["By Löwdin's projections in the DFT code, Ir1's d orbitals hold 7.95 electrons, and dxy + dx²−y² − (dxz + dyz)/2 − dz² is −0.07, with z along the axis of Vzz; Ir2's d orbitals hold 7.95 electrons, and dxy + dx²−y² − (dxz + dyz)/2 − dz² is −0.05, with z along the axis of Vzz. These counts move charge from anions to cations, so they compare only between sites with like neighbours, and to about 0.03 electron. A positive imbalance makes Vzz more positive, but uneven p orbitals, which aren't counted, often outweigh it.", "The gradient at Ir1 and Ir2 is less sure than the known error says.", "At V, Cr1, Cr2 and Cr3, a coarser mesh of k-points may change the gradient by up to a quarter, or by 0.04 × 10²¹ V/m² where it is small.", "Where the asymmetry is near 1, Vzz's sign and axis say little."]}, "run_times": {"this_property": ["r²SCAN single point with electric field gradients (24 atoms, 576 k-points, spin-polarised): 3.8 min on 16 vCPUs (Intel Xeon).", "r²SCAN single point with electric field gradients on a coarser k-mesh as a check (24 atoms, 270 k-points, spin-polarised): 3.8 min on 16 vCPUs (Intel Xeon).", "r²SCAN single point (24 atoms, 270 k-points, spin-polarised): 62 s on 16 vCPUs (AMD EPYC).", "Together these used 2.3 vCPU-hours."]}}